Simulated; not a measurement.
{"material": "amorphous Ta₅₉Nb₄₁ oxide", "family": "amorphous high-κ oxides", "design": {"base": "Ta", "second": "Nb", "second_percent": 41, "third": null, "third_percent": 0, "fourth": null, "fourth_percent": 0, "nitrogen": 0}, "nominal_atomic_percent": {"Nb": 11.71, "O": 71.43, "Ta": 16.86}, "method": "One cell of this glass, which learned potentials quenched from the melt and DFT then relaxed. One cell's values scatter about the glass's. Springs kept the hot anions from pairing. So fast a quench leaves more disorder than a real glass has, and the composition may really crystallise or unmix. VASP then calculated the cells in r²SCAN+rVV10 at one k-point, without spin. A cell counts as relaxed if no force is over 0.15 eV/Å. A learned potential proposes how the ions follow a strain or a field, and directions in which it slides are pinned. That can leave one cell's modulus a fifth too high. The moduli are Voigt's averages, an upper bound. Neighbours are counted within 1.32 times the cation's usual distance to its three nearest anions, and their means are over the cations. The mean bond length averages each kind of bond's median. The formation energy is from the elements' crystals and molecules, whose runs had their own cutoff and k-meshes, with no correction. The electrons' responses are plain r²SCAN's. The spectrum is of independent electrons on a finer mesh, with the empty bands raised by HSE06's shift. Tauc's line is fitted where α is 30,000 to 200,000 per cm, and no gap is given where it ends well below the cells' lowest transitions. The index is at 633 nm, from ε∞ in a finite field, with that spectrum's dispersion.", "check_against_measurements": {"summary": "Against measurements on dense films and bulk glasses of oxides and oxynitrides, this method's mean error, and its root-mean-square error in a change, were: density 1% low and 5% (45 cases); Young's modulus 18% low and 21% (29 cases); index 1% high and 3% (34 cases); dielectric constant κ 3% low and 37% (76 cases); Tauc gap 13% low and 23% (31 cases, and 1 with no value). Over amorphous materials of all sorts, they were 1% high and 2% for 50 bond lengths, and 1% high and 13% for 53 coordination numbers. No formation energy or thermal conductivity was compared.", "properties": {"density": {"bar": "met", "least_change_taken_as_resolved": "12%"}, "Young's modulus": {"bar": "missed, with an error in a change of 21% (23% among films), against a bar of 11% and 64% for predicting no change", "least_change_taken_as_resolved": "26%"}, "refractive index": {"bar": "missed, with an error in a change of 4.1% among films, against a bar of 3.5% and 19% for predicting no change", "least_change_taken_as_resolved": "7%"}, "dielectric constant κ": {"bar": "missed, with an error in a change of 37% (45% among films), against a bar of 15% and 90% for predicting no change", "least_change_taken_as_resolved": "57%"}, "Tauc gap": {"bar": "missed, with an error in a change of 23%, against a bar of 9% and 39% for predicting no change", "least_change_taken_as_resolved": "26%"}, "mean bond length": {"bar": "missed, with an error in a change of 2.7% among films, against a bar of 2% and 22% for predicting no change", "least_change_taken_as_resolved": "4%"}, "mean coordination number": {"bar": "missed, with an error in a change of 13% (15% among films), against a bar of 10% and 69% for predicting no change", "least_change_taken_as_resolved": "17%"}}}, "atoms_in_the_cell": {"Nb": 12, "O": 70, "Ta": 16}, "density_g_per_cm3": 5.87, "youngs_modulus_gpa": 73.944, "mean_coordination": 5.571, "mean_bond_length_angstrom": 1.954, "formation_energy_ev_per_atom": -2.93, "bulk_modulus_gpa": 52.384, "shear_modulus_gpa": 29.233, "failures": [], "structure_from_the_learned_potential": {"cubic_cell_side_angstrom": 11.367, "positions_angstrom": {"Nb": [[1.265, 4.547, 8.458], [3.284, 9.199, 8.423], [10.842, 7.322, 4.291], [1.249, 2.879, 5.491], [10.302, 0.888, 1.401], [2.255, 6.151, 5.492], [1.154, 5.432, 2.461], [3.728, 10.677, 0.268], [4.513, 9.816, 3.137], [5.765, 3.684, 1.339], [0.038, 9.819, 11.198], [4.906, 6.375, 3.934]], "O": [[8.321, 1.43, 9.602], [8.381, 0.212, 0.889], [0.77, 2.81, 9.692], [9.987, 0.401, 3.492], [5.321, 9.7, 4.921], [5.233, 7.921, 3.059], [5.459, 0.062, 0.079], [9.474, 3.714, 8.778], [1.687, 0.21, 8.832], [0.291, 10.679, 6.01], [6.503, 3.718, 9.25], [1.897, 5.933, 7.381], [10.728, 0.983, 8.174], [2.578, 4.164, 5.396], [10.604, 10.28, 1.436], [0.294, 7.92, 11.201], [9.062, 6.554, 3.727], [5.024, 4.546, 11.242], [10.37, 9.084, 4.247], [11.132, 2.734, 4.427], [10.83, 0.517, 10.897], [7.165, 8.342, 7.33], [4.632, 7.988, 7.9], [8.654, 5.072, 10.903], [5.893, 11.018, 2.949], [2.175, 6.185, 1.002], [10.796, 4.928, 1.702], [2.989, 6.188, 3.563], [7.79, 5.428, 7.228], [5.37, 4.92, 2.939], [4.108, 6.643, 5.751], [2.804, 3.313, 8.282], [8.684, 3.973, 4.92], [4.763, 0.968, 5.29], [10.637, 9.764, 9.439], [6.53, 6.403, 5.331], [0.312, 7.222, 2.636], [9.916, 2.657, 0.082], [2.816, 7.888, 9.889], [0.341, 5.658, 9.686], [3.966, 10.349, 9.687], [7.565, 4.371, 1.932], [4.396, 2.584, 1.936], [6.733, 6.453, 9.149], [4.89, 5.134, 7.824], [1.955, 3.71, 2.212], [3.483, 10.454, 6.954], [8.068, 10.243, 4.937], [2.624, 1.356, 0.027], [9.523, 10.141, 7.186], [1.164, 7.638, 5.335], [7.358, 10.426, 9.611], [2.827, 5.117, 9.886], [2.373, 1.615, 4.008], [1.433, 9.133, 7.986], [1.931, 1.384, 6.441], [0.672, 1.381, 1.834], [0.644, 5.378, 4.328], [9.367, 2.489, 2.36], [10.006, 6.516, 6.033], [0.38, 3.679, 7.02], [1.813, 10.196, 11.335], [4.324, 2.213, 9.646], [6.778, 2.392, 0.372], [6.699, 11.26, 6.899], [7.375, 1.52, 4.238], [3.435, 0.069, 2.054], [2.916, 10.208, 4.165], [4.167, 9.189, 1.216], [9.471, 1.149, 5.834]], "Ta": [[5.948, 6.7, 7.383], [9.919, 10.743, 5.11], [6.459, 11.269, 4.881], [4.469, 4.088, 9.375], [2.541, 1.874, 2.145], [10.083, 2.077, 9.525], [1.665, 6.699, 10.663], [7.71, 10.036, 7.824], [9.215, 4.129, 1.095], [7.202, 0.628, 10.966], [0.131, 10.578, 7.923], [2.37, 1.755, 9.573], [9.153, 2.213, 4.316], [7.886, 4.874, 9.124], [3.12, 0.193, 5.494], [8.461, 5.768, 5.341]]}}, "structure_relaxed_by_dft": {"cubic_cell_side_angstrom": 11.321, "positions_angstrom": {"Nb": [[1.25, 4.498, 8.439], [3.262, 9.178, 8.391], [10.787, 7.301, 4.251], [1.247, 2.881, 5.436], [10.241, 0.897, 1.398], [2.219, 6.15, 5.51], [1.206, 5.428, 2.491], [3.699, 10.616, 0.25], [4.484, 9.765, 3.119], [5.763, 3.676, 1.335], [0.012, 9.742, 11.176], [4.865, 6.348, 3.922]], "O": [[8.297, 1.403, 9.534], [8.341, 0.205, 0.869], [0.795, 2.769, 9.629], [9.922, 0.416, 3.475], [5.289, 9.636, 4.906], [5.205, 7.874, 3.025], [5.429, 0.072, 0.109], [9.469, 3.698, 8.74], [1.691, 0.15, 8.781], [0.324, 10.638, 5.966], [6.512, 3.685, 9.189], [1.911, 5.911, 7.384], [10.72, 0.956, 8.137], [2.58, 4.16, 5.333], [10.568, 10.247, 1.465], [0.31, 7.862, 11.171], [9.04, 6.513, 3.669], [5.022, 4.53, 11.188], [10.294, 9.058, 4.198], [11.078, 2.741, 4.37], [10.772, 0.509, 10.85], [7.145, 8.316, 7.307], [4.609, 7.97, 7.877], [8.623, 5.075, 10.875], [5.864, 10.985, 2.947], [2.21, 6.128, 0.994], [10.789, 4.911, 1.719], [2.931, 6.191, 3.547], [7.777, 5.445, 7.205], [5.32, 4.884, 2.946], [4.075, 6.643, 5.726], [2.822, 3.283, 8.243], [8.646, 3.973, 4.92], [4.713, 0.965, 5.307], [10.559, 9.707, 9.417], [6.494, 6.397, 5.31], [0.356, 7.216, 2.615], [9.901, 2.677, 0.075], [2.85, 7.897, 9.899], [0.352, 5.621, 9.661], [3.95, 10.379, 9.625], [7.525, 4.399, 1.946], [4.387, 2.561, 1.92], [6.692, 6.422, 9.136], [4.882, 5.108, 7.768], [1.973, 3.694, 2.242], [3.415, 10.374, 6.891], [8.019, 10.214, 4.987], [2.621, 1.374, 0.018], [9.519, 10.082, 7.141], [1.139, 7.642, 5.332], [7.32, 10.355, 9.58], [2.836, 5.095, 9.832], [2.34, 1.581, 3.985], [1.407, 9.019, 7.979], [1.927, 1.411, 6.438], [0.659, 1.403, 1.808], [0.608, 5.374, 4.354], [9.285, 2.488, 2.342], [9.947, 6.563, 6.002], [0.378, 3.682, 6.967], [1.781, 10.167, 11.293], [4.358, 2.162, 9.578], [6.784, 2.396, 0.363], [6.622, 11.225, 6.908], [7.323, 1.527, 4.245], [3.421, 0.053, 2.052], [2.876, 10.12, 4.126], [4.148, 9.129, 1.194], [9.448, 1.161, 5.84]], "Ta": [[5.934, 6.687, 7.363], [9.886, 10.705, 5.097], [6.395, 11.233, 4.884], [4.488, 4.054, 9.323], [2.544, 1.855, 2.103], [10.066, 2.048, 9.491], [1.706, 6.66, 10.62], [7.689, 10.011, 7.79], [9.194, 4.133, 1.12], [7.158, 0.623, 10.902], [0.126, 10.483, 7.894], [2.405, 1.705, 9.493], [9.106, 2.214, 4.318], [7.888, 4.866, 9.094], [3.052, 0.19, 5.443], [8.412, 5.776, 5.308]]}}, "run_times": ["melt and quench on the learned potential PET-MAD-S 1.6, 6 runs (98 atoms): 3,886 to 10,199 s each on 4 vCPUs (AMD EPYC, Intel Xeon).", "r²SCAN+rVV10 relaxation in VASP, 6 runs (98 atoms): 433 to 1,427 s each on 16 vCPUs (AMD EPYC, Intel Xeon).", "r²SCAN response to a field in VASP, 4 runs (98 atoms): 1,511 to 2,374 s each on 16 vCPUs (AMD EPYC, Intel Xeon).", "r²SCAN+rVV10 force constants in VASP, 4 runs (98 atoms): 533 to 854 s each on 16 vCPUs (AMD EPYC, Intel Xeon).", "r²SCAN+rVV10 elastic constants in VASP, 6 runs (98 atoms): 899 to 1,045 s each on 16 vCPUs (AMD EPYC, Intel Xeon).", "HSE06 levels in VASP, 4 runs (98 atoms): 208 to 426 s each on 16 vCPUs (AMD EPYC, Intel Xeon).", "r²SCAN optical spectrum in VASP, 4 runs (98 atoms): 503 to 952 s each on 16 vCPUs (AMD EPYC, Intel Xeon).", "r²SCAN response to a field in VASP (again, by damped steps, as the Born charges had missed their sum rule), 2 runs (98 atoms): 3,010 to 3,708 s each on 16 vCPUs (Intel Xeon)."]}